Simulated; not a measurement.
{"formula": "PdCu7Zn4", "space_group": "P-1", "property": "Bader charges", "method": {"name": "r²SCAN, with Bader's analysis of the density", "program": "our DFT code", "known_error": "In our tests on over 100 crystals, our DFT code's and VASP's mean charges of an element differed by 0.01 e in the median, and by about 0.3 e at most, in perchlorates, where our DFT code's match a calculation with all the electrons."}, "notes": ["Sites are numbered by element in the order of the structure's list, and are given only where an element's atoms differ by 0.05 e or more.", "A Bader charge is not an oxidation state: in a salt it's usually smaller, and in an alloy it also counts how the atoms share the space.", "Our own script averages the atoms' charges, and gives any maximum of the density on a bond between two like atoms of a non-metal or metalloid to those atoms.", "Electrons between the atoms, as in an electride, count as an atom's unless the density has a maximum there."], "structure": {"cell": {"a": 4.514, "b": 5.204, "c": 6.875, "alpha": 67.66, "beta": 89.66, "gamma": 89.99}, "sites": [["Pd", "1a", 0, 0, 0], ["Cu", "1c", 0, 0.5, 0], ["Cu", "2i", 0.1682, 0.5747, 0.337], ["Cu", "2i", 0.3294, 0.67, 0.669], ["Cu", "2i", 0.4961, 0.7392, 0.0009], ["Zn", "2i", 0.1704, 0.0897, 0.3286], ["Zn", "2i", 0.3397, 0.1797, 0.6703]], "relaxed_in": "r²SCAN", "starting_structure": "a calculated one from the Alexandria database"}, "values": {"mean_charges_e": {"Pd": -0.53, "Cu": -0.04, "Zn": 0.21}, "charges_of_unlike_sites_e": {"Cu1": 0.04, "Cu2": -0.06, "Cu3": -0.12, "Cu4": 0.01}, "mean_basin_volumes_Å3": {"Pd": 16.1, "Cu": 12.1, "Zn": 12.2}}, "ground_state": {"method": "r²SCAN", "program": "our DFT code", "energy_above_hull_meV_per_atom": 51, "magnetic_order": "none"}, "run_times": {"this_property": ["Our DFT code, r²SCAN single point with Bader charges (12 atoms, 630 k-points): 61 s on 16 vCPUs (Intel Xeon)."]}}